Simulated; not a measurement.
{"formula": "CdCN3H6Br3", "space_group": "C2/c", "property": "orbital make-up of the electronic states", "method": {"name": "r²SCAN+rVV10, with Löwdin's projections of the states", "program": "our DFT code", "known_error": "In our tests on 61 crystals, our DFT code and VASP agreed within 0.05 eV on a centre and 1 point on a share nine times in ten, but another choice of orbitals often changes a share by 10 to 60% of itself, and typically moves a centre by 0.1 eV, or by 0.3 for an early metal's d and 0.7 for a metal's p."}, "notes": ["Our DFT code projects the states on free atoms' orbitals, made orthogonal by Löwdin's method, and our own script averages over energy, so counts and shares are approximate.", "A shell's centre is the mean energy of the middle 80% of its filled states, over all its element's atoms, and its marks are the means around their 10% and 90% points. Its count includes its share of the bonds, so a formally empty shell has one too.", "In our tests against measurement (in arXiv:1505.05245 and arXiv:2007.11150), r²SCAN put the d states of Zn and Cd 1.6 to 3.2 eV too high.", "Energies are from the valence-band top, and states are counted down to −12 eV, or −17 for Cd 4d. A shell may have gaps between its marks, so its centre is a mean and needn't be a level. Weight in a distant band can pull a mark far out, and the centre too.", "The shares of the highest filled and the lowest empty state are means over any states that are degenerate with them. Those within 0.3 eV can differ, since a flatter band nearby can outweigh that state.", "These states are calculated without spin–orbit coupling, which would split Br 4p.", "The remaining notes are on the crystal's structure and ground state.", "The gap in r²SCAN+rVV10 is typically 20 to 30% too narrow, by our tests."], "caution": "Some of these results are doubtful; see the notes after them.", "structure": {"cell": {"a": 7.485, "b": 16.023, "c": 7.387, "beta": 109.73}, "sites": [["Cd", "4e", 0, 0.0493, 0.25], ["C", "4e", 0, 0.6855, 0.25], ["N", "4e", 0, 0.7685, 0.25], ["N", "8f", 0.0191, 0.3561, 0.9109], ["H", "8f", 0.0074, 0.1997, 0.8701], ["H", "8f", 0.0243, 0.3254, 0.0321], ["H", "8f", 0.0347, 0.4187, 0.9151], ["Br", "4e", 0, 0.2108, 0.25], ["Br", "8f", 0.2376, 0.0449, 0.6461]], "relaxed_in": "r²SCAN+rVV10", "starting_structure": "a calculated one from the Materials Project"}, "values": {"filled_shells": {"Cd 4d": {"electrons_per_atom": 10.0, "centre_eV": -6.97, "lower_mark_eV": -7.1, "upper_mark_eV": -6.8}, "C 2p": {"electrons_per_atom": 1.8, "centre_eV": -6.5, "lower_mark_eV": -9.1, "upper_mark_eV": -5.1}, "N 2p": {"electrons_per_atom": 4.2, "centre_eV": -5.39, "lower_mark_eV": -9.7, "upper_mark_eV": -0.7}, "H 1s": {"electrons_per_atom": 0.5, "centre_eV": -7.63, "lower_mark_eV": -10.5, "upper_mark_eV": -6.4}, "Br 4p": {"electrons_per_atom": 5.7, "centre_eV": -1.08, "lower_mark_eV": -2.7, "upper_mark_eV": -0.2}}, "shares_within_0.3_eV_of_the_valence_band_top_percent": {"Br 4p": 92, "N 2p": 5, "Cd 4d": 2, "the rest": 1}, "shares_within_0.3_eV_of_the_conduction_band_bottom_percent": {"Br 4p": 20, "H 1s": 9, "N 2p": 1, "the rest": 70}, "shares_of_the_highest_filled_state_percent": {"Br 4p": 93, "N 2p": 4, "Cd 4d": 3, "the rest": 1}, "shares_of_the_lowest_empty_state_percent": {"Br 4p": 17, "H 1s": 11, "the rest": 72}}, "ground_state": {"method": "r²SCAN+rVV10", "program": "our DFT code", "energy_above_hull_meV_per_atom": 20, "magnetic_order": "none"}, "notes_on_the_results": {"notes": ["What a shell has below the lowest energy that is counted, as in the 2s bands of N, O and F, is left out, so its count can be short. That limit may run through a band here, so the marks and centres of H 1s may depend on it.", "The rest of the states lies in shells that aren't named, such as most elements' outer s, or in no orbital, as between the atoms. At the conduction-band bottom it is so large that the named shells are a poor description. Most metals' empty p shells aren't projected on, so their neighbours' counts and shares take in part of that weight."]}, "run_times": {"this_property": ["Our DFT code, r²SCAN+rVV10 single point with density of states (28 atoms, 4×4×4 k-mesh, 648-point k-mesh for the density of states): 46 s on 16 vCPUs (AMD EPYC)."]}}